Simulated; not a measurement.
{"formula": "Cs2PuBr6", "space_group": "Fm-3m", "property": "effective masses", "method": {"name": "r²SCAN+rVV10 without spin–orbit coupling or phonons, as the bare bands' conductivity masses, averaged over each edge's carriers at 300 K", "program": "The DFT code and BoltzTraP2 26.3.1"}, "notes": ["The distance to the next band is the least at one k-point, among the states within 0.1 eV of the edge.", "The masses are averaged over magnetic domains.", "The moments are held in their order, which a real crystal may have lost at 300 K. Another order, even of nearly the same energy, can halve or double a heavy mass.", "Values are capped at 50 mₑ. A heavier mass is only rough, and the interpolation's noise can make it far too light.", "In reality an actinide's 5f bands are much changed by spin–orbit coupling and by correlation, which are left out, so the figures for any edge that is made of them are only a rough guide.", "The remaining notes are on the crystal's structure and ground state.", "A partly filled 5f shell has several states in r²SCAN, and a calculation can end in one that is up to 0.1 eV per atom above the lowest, with another gap and another ranking of the magnetic orders.", "r²SCAN puts the filled 5f levels of plutonium too high and the empty ones too low, so the real gap may be much wider than r²SCAN's, as it was by 1.5 to 2 eV in our tests of three dioxides.", "r²SCAN+rVV10 can choose the wrong magnetic order, or give one to a crystal that really has none."], "caution": "Some of these results are doubtful; see the notes after them.", "structure": {"cell": {"a": 10.944}, "sites": [["Cs", "8c", 0.25, 0.25, 0.25], ["Pu", "4a", 0, 0, 0], ["Br", "24e", 0.2509, 0, 0]], "relaxed_in": "r²SCAN+rVV10", "starting_structure": "a calculated one from the Alexandria database"}, "values": {"electron_mass_mₑ": 6.1, "electron_density_of_states_mass_mₑ": 8.6, "effective_density_of_conduction_states_at_300_K_per_cm3": 6.3e+20, "distance_to_the_next_conduction_band_of_its_spin_eV": 0.0, "hole_mass_mₑ": "over 50", "hole_density_of_states_mass_mₑ": 23, "effective_density_of_valence_states_at_300_K_per_cm3": 2.7e+21, "distance_to_the_next_valence_band_of_its_spin_eV": 0.09}, "ground_state": {"method": "r²SCAN+rVV10", "program": "dft", "energy_above_hull_meV_per_atom": 14, "magnetic_order": "antiferromagnetic"}, "notes_on_the_results": {"notes": ["Holes: 960 mₑ in all directions. Their density-of-states mass, with all bands and valleys, is 22.7 mₑ. At the edge's own wavevector, the next band of its spin lies 0.19 eV lower. Among the states within 0.1 eV of the edge, that vertical distance falls to about 0.09 eV.", "HSE06 puts a band edge in another valley, so the masses may differ from these.", "The gap of these bands, 0.78 eV, is well under HSE06's, 2.36, so their edges may be other states than the real ones, or have other shapes.", "The magnetic cell is twice as large as the crystal's primitive cell. That folds the bands, so the next band can be the same one, brought from another wavevector.", "The remaining notes are on the crystal's structure and ground state.", "The crystal lies 14 meV per atom above another structure of this formula, one built by analogy with a form of Cs₂PuCl₆, in space group P-3m1.", "The ground state's moments on plutonium are the spins alone, without the orbital moments that spin–orbit coupling brings. The real moments on plutonium, and their order, may be quite different, or they may vanish.", "In its magnetic order, a distortion strains the crystal by up to 0.5%, which is averaged out in the structure that is given."], "on_the_method": {"known_error": "We have no test on magnets or on bands as narrow as its electrons' and holes', whose masses depend strongly on the functional, and whose real carriers often hop as small polarons."}}, "run_times": {"this_property": ["r²SCAN+rVV10 single point with band energies, 6 runs (18 atoms, 64 k-points, spin-polarised): from 46 s (bands at 1 k-point) to 4.6 min (bands at 320 k-points) on 16 vCPUs, summing to 11 min.", "BoltzTraP2, band interpolation and Boltzmann transport (18 atoms, 12 bands, 111 irreducible k-points): 4 s on 4 vCPUs (AMD EPYC).", "Together these used 2.9 vCPU-hours."]}}